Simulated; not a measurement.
{"formula": "CsN3O4", "space_group": "Pca2_1", "property": "surface energy and band edges", "of": {"face": "(1 0 0)", "termination": "O, with Cs at 0.10 Å and N at 0.43 Å beneath it as cut"}, "method": {"name": "r²SCAN on a slab, with HSE06 for the band edges that are marked so", "program": "dft", "known_error": "In our tests on ten faces, ionisation energies were on average 0.4 eV off in HSE06 and 0.8 in r²SCAN, and up to 1.1 and 1.7 too low (MgO), and seven faces' affinities 0.3 and 0.4 eV off on average, and up to 0.9 and 1.2; the surface energy is untested."}, "notes": ["The cut breaks 14.1 Cs–O (3.12 to 3.55 Å) and 2.8 Cs–N (3.30 Å) bonds per nm², for the two new faces together.", "The slab is bare and stoichiometric. A learned potential (PET-OMat) chose its cut and starting positions, from which r²SCAN relaxed it, with its middle held. A reconstruction may have been missed.", "The remaining notes are on the crystal's structure and ground state.", "The gap in r²SCAN is typically 20 to 30% too narrow, by our tests."], "caution": "Some of these results are doubtful; see the notes after them.", "values": {"surface_energy_J_per_m2": 0.14, "ionisation_energy_eV": 6.57, "electron_affinity_eV": 3.18, "ionisation_energy_hse06_eV": 7.37, "electron_affinity_hse06_eV": 2.76, "gap_at_face_eV": 3.39, "tensile_surface_stress_averaged_over_directions_N_per_m": 0.0, "outer_atoms_move_out_from_slab_middle_A": {"O": -0.14}}, "structure": {"cell": {"a": 14.88, "b": 7.783, "c": 9.088}, "sites": [["Cs", "4a", 0.0396, 0.0737, 0], ["Cs", "4a", 0.1555, 0.4274, 0.4021], ["N", "4a", 0.0616, 0.6581, 0.9045], ["N", "4a", 0.089, 0.5894, 0.774], ["N", "4a", 0.1089, 0.604, 0.0256], ["N", "4a", 0.1993, 0.0715, 0.6844], ["N", "4a", 0.199, 0.9392, 0.3413], ["N", "4a", 0.2138, 0.9566, 0.7959], ["O", "4a", 0.0327, 0.609, 0.6741], ["O", "4a", 0.1022, 0.7022, 0.1317], ["O", "4a", 0.1184, 0.1093, 0.671], ["O", "4a", 0.1377, 0.0394, 0.309], ["O", "4a", 0.1475, 0.4643, 0.0322], ["O", "4a", 0.1631, 0.525, 0.7527], ["O", "4a", 0.1883, 0.8188, 0.4278], ["O", "4a", 0.2428, 0.1269, 0.1005]], "relaxed_in": "r²SCAN", "starting_structure": "a measured one from the Crystallography Open Database", "slab": {"atoms": 128, "thickness_A": 29.8, "surface_cell": {"a": 7.78, "b": 9.09, "gamma": 90.0}}}, "ground_state": {"method": "r²SCAN", "program": "dft", "energy_above_hull_meV_per_atom": 248, "magnetic_order": "none"}, "notes_on_the_results": {"notes": ["Relaxing moves O atoms by up to 1.6 Å, so the values are of a face that has rearranged, and may no longer end as it was cut.", "The face is weakly bound and r²SCAN lacks long-range dispersion forces, so its surface energy may be too low."]}, "run_times": {"this_property": ["The learned potential PET-OMat, first guess at the structure, which DFT may not use (64 atoms): 38 s on 4 vCPUs (Intel Xeon).", "The learned potential PET-OMat, screening and relaxations of candidate slabs, 4 runs: from 5.5 min (at most 128 atoms, 1 face) to 21 min (at most 128 atoms, 9 faces) on 16 vCPUs, summing to 56 min.", "r²SCAN single point, 14 runs (cell with vacuum): from 19 s (64 atoms, 4 k-points) to 7.3 min (192 atoms, 6 k-points) on 16 vCPUs, summing to 38 min.", "r²SCAN single point, 5 runs: from 37 s (64 atoms, 18 k-points) to 4.8 min (128 atoms, 6 k-points, cell with vacuum) on 4 vCPUs, summing to 8.0 min.", "r²SCAN relaxation in a fixed cell, 9 runs (cell with vacuum): from 81 s (192 atoms, 2 k-points, 10 steps) to 5.5 min (192 atoms, 2 k-points, 9 steps) on 16 vCPUs, summing to 30 min.", "r²SCAN relaxation in a fixed cell (64 atoms, 6 k-points, cell with vacuum, 12 steps): 6.7 min on 4 vCPUs (Intel Xeon Platinum 8124M).", "r²SCAN single point with band energies, 6 runs: from 7 s (64 atoms, 8 k-points, bands at 1 k-point) to 16 min (192 atoms, 6 k-points, bands at 12 k-points, cell with vacuum) on 16 vCPUs, summing to 35 min.", "HSE06 single point (64 atoms, 4 k-points): 29 s on 32 vCPUs (Intel Xeon).", "HSE06 single point, 5 runs (cell with vacuum): from 91 s (64 atoms, 4 k-points) to 5.2 min (128 atoms, 2 k-points) on 16 vCPUs (Intel Xeon), summing to 19 min.", "Together these used 49 vCPU-hours.", "These runs were for 5 cuts of its faces together."]}}